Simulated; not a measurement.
{"formula": "Bi2Ta6O19", "space_group": "P6_3/mcm", "property": "lattice thermal conductivity", "of": {"temperature_K": 300}, "method": {"name": "harmonic phonons by finite displacements in r²SCAN", "program": "Our DFT code for the forces and phonopy 4.13 for the interpolation, with our own scripts for the force constants and sums", "known_error": "In our tests of r²SCAN, 11 of 136 crystals with a measured structure had an imaginary mode, and in 7 crystals whose lowest mode was at 20i to 73i cm⁻¹, VASP's lay within 9 cm⁻¹ of it."}, "notes": ["The electrons are smeared by 0.15 eV, which weakens any anomaly that comes from the Fermi surface.", "In a metal an imaginary mode can depend on the functional: in our test on a compound without moments, one of about 70i cm⁻¹ in r²SCAN was a real 75 in PBEsol.", "The k-points can move a metal's low modes far: in our tests a denser mesh raised one by half in one metal, and made a large imaginary one real in another.", "The vibrations are calculated without spin–orbit coupling, which can shift them with such heavy atoms."], "caution": "Some of these results are doubtful; see the notes after them.", "structure": {"cell": {"a": 6.274, "c": 20.36}, "sites": [["Bi", "4d", "1/3", "2/3", 0], ["Ta", "12k", 0.3558, 0, 0.1574], ["O", "6g", 0.4011, 0, 0.25], ["O", "8h", "1/3", "2/3", 0.1497], ["O", "12k", 0.2422, 0, 0.6554], ["O", "12k", 0.4015, 0, 0.0581]], "relaxed_in": "r²SCAN", "starting_structure": "a calculated one from the Materials Project"}, "values": {"conductivity_W_per_m_K": null}, "ground_state": {"method": "r²SCAN", "program": "our DFT code", "energy_above_hull_meV_per_atom": 37, "magnetic_order": "none"}, "notes_on_the_results": {"notes": ["No conductivity was calculated, since the Boltzmann equation needs every phonon to be real.", "The imaginary modes weren't calculated again with more k-points, although too few can make one where the bands are steep.", "There are imaginary modes at 2 of the 4 wavevectors that were calculated. The lowest calculated mode is 426i cm⁻¹ at Γ. It has 99% of its kinetic energy on O, and moves the atoms mostly perpendicular to c. O moves furthest. So the crystal, as calculated, would distort at 0 K.", "The remaining notes are on the crystal's structure and ground state.", "The ground state's bands, in r²SCAN, touch or overlap only slightly, and that functional can close a real gap."]}, "run_times": {"this_property": ["Our DFT code, r²SCAN single point, 73 runs: from 37 s (54 atoms, 72 k-points) to 8.8 min (108 atoms, 36 k-points) on 16 vCPUs, summing to 4.6 h.", "phonopy, phonon spectrum and thermal properties from given force constants (54 atoms): 5 s on 4 vCPUs (AMD EPYC).", "phonopy, phonon density of states from given force constants (54 atoms): 3 s on 4 vCPUs (AMD EPYC).", "Together these used 74 vCPU-hours."]}}